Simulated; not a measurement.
{"formula": "ZrTa2Se6", "space_group": "C2/m", "property": "band gap", "method": {"name": "HSE06, without phonons or spin–orbit coupling, but for the values that name the coupling", "program": "dft", "known_error": "In our tests HSE06 closed several narrow gaps, of up to 0.3 eV, and an optical one of 0.75 eV. A zero can also be false where the real crystal has a lower symmetry."}, "notes": ["The calculation keeps the crystal's symmetry, so it could miss a gap that needs orbitals or charges to order, or atoms to pair."], "values": {"band_gap_eV": 0.0, "band_gap_with_spin_orbit_eV": 0.0}, "structure": {"cell": {"a": 13.99, "b": 3.573, "c": 8.804, "beta": 108.79}, "sites": [["Zr", "2a", 0, 0, 0], ["Ta", "4i", 0.33, 0, 0.6612], ["Se", "4i", 0.0305, 0, 0.3168], ["Se", "4i", 0.3088, 0, 0.3584], ["Se", "4i", 0.3534, 0, 0.9674]], "relaxed_in": "r²SCAN+rVV10", "starting_structure": "a calculated one, made by putting other elements into a structure from the Materials Project or the Crystallography Open Database and relaxing it with the learned potential PET-OMat"}, "ground_state": {"method": "r²SCAN+rVV10", "program": "dft", "energy_above_hull_meV_per_atom": 41, "band_gap_eV": 0.0, "band_gap_with_spin_orbit_eV": 0.0, "magnetic_order": "none"}, "notes_on_the_results": {"notes": ["When HSE06 is made self-consistent with spin–orbit coupling, there is still no gap."]}, "run_times": {"this_property": ["HSE06 single point with band energies (9 atoms, 81 k-points, bands at 9 k-points): 37 s on 16 vCPUs (AMD EPYC).", "HSE06 single point (9 atoms, 81 k-points): 25 s on 16 vCPUs (AMD EPYC).", "r²SCAN+SOC single point with band energies (9 atoms, 135 k-points, with a search for the band edges over many further k-points): 19 s on 16 vCPUs (AMD EPYC).", "HSE06+SOC single point with band energies (9 atoms, 81 k-points, bands at 4 k-points): 3.2 min on 32 vCPUs (AMD EPYC).", "r²SCAN single point (9 atoms, 60 k-points): 8 s on 4 vCPUs (AMD EPYC).", "r²SCAN single point (9 atoms, 480 k-points): 13 s on 16 vCPUs (AMD EPYC).", "r²SCAN single point with band energies (9 atoms, 225 k-points, bands at 282 k-points): 16 s on 16 vCPUs (AMD EPYC).", "Together these used 2.2 vCPU-hours."]}}